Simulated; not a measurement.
{"formula": "Cs2Er2NpS6", "space_group": "C2/m", "property": "Mössbauer parameters", "of": {"nucleus": "237Np"}, "method": {"name": "r²SCAN+rVV10", "program": "our DFT code", "known_error": "In our tests its isomer shifts missed 6 measured ones by 6 mm/s on average, of a range of 92."}, "notes": ["The parameters are for atoms at rest. They are calculated with harder PAW data than usual. Velocities are for the γ ray of 59.54 keV. The coupling is eQVzz, for the ground level's tabulated quadrupole moment Q of +3886 mb (Stone, IAEA, INDC(NDS)-0833, 2021).", "Spin–orbit coupling is left out, which can move the gradients at and beside Np. In our tests it moved some heavy elements' by next to nothing, and Bi's in Bi₂Se₃ by over half.", "The gradients are those of the magnetic state, whose order, uneven filling of the orbitals or slight distortion can give a site a gradient or an asymmetry that the structure's symmetry forbids.", "The remaining notes are on the crystal's structure and ground state.", "Er is calculated as trivalent, with its 4f electrons held in the core, so their moment and levels are left out. Its PAW file is pslibrary's, regenerated with an added f projector that was set by agreement with VASP.", "A partly filled 5f shell has several states in r²SCAN, and a calculation can end in one that is up to 0.1 eV per atom above the lowest, with another gap and another ranking of the magnetic orders.", "The ground state's moments on neptunium are the spins alone, without the orbital moments that spin–orbit coupling brings. The real moments on neptunium, and their order, may be quite different, or they may vanish.", "r²SCAN puts the filled 5f levels of neptunium too high and the empty ones too low, so the real gap may be much wider than r²SCAN's.", "With spin–orbit coupling a gap in r²SCAN+rVV10 is usually too narrow, so it needn't be nearer the real one than the gap without.", "The ground state's values with spin–orbit coupling are our DFT code's without it, plus the changes that VASP finds in r²SCAN, since our DFT code can't add it with our PAW files that hold 4f electrons in the core.", "r²SCAN+rVV10 can choose the wrong magnetic order, or give one to a crystal that really has none."], "caution": "The crystal's structure or ground state is in some doubt; see the notes after the results.", "structure": {"cell": {"a": 6.881, "b": 11.929, "c": 8.496, "beta": 105.98}, "sites": [["Cs", "4g", 0, 0.1682, 0], ["Er", "4h", 0, 0.3335, 0.5], ["Np", "2c", 0, 0, 0.5], ["S", "4i", 0.271, 0, 0.3223], ["S", "8j", 0.2259, 0.166, 0.6778]], "relaxed_in": "r²SCAN+rVV10", "starting_structure": "a calculated one from the Alexandria database"}, "values": {"sites": {"Np": {"isomer_shift_mm_per_s": -4, "quadrupole_coupling_mm_per_s": null}}}, "ground_state": {"method": "r²SCAN+rVV10", "program": "our DFT code", "energy_above_hull_meV_per_atom": 0, "magnetic_order_without_4f_moments": "antiferromagnetic", "kind_of_order_is_decided_in_this_method": false}, "notes_on_the_results": {"notes": ["At Np the calculation gives a quadrupole coupling eQVzz of +29.53 mm/s, from Vzz = +15.1 at 56° to its shortest bond (to S) and η = 0.07, with Vzz in 10²¹ V/m².", "No quadrupole coupling is given as a value, since the f shell may be partly filled, and this calculation can't be relied on for which of its orbitals are filled.", "No hyperfine field is given, since at Np it usually comes mostly from the 5f electrons' orbital moment, which needs spin–orbit coupling.", "The isomer shift is against NpAl₂, from the density at the nucleus by a straight line that is fitted to the measured shifts of 6 sites. So few sites, of which only one is in a metal, make the known error itself unsure. The one of Np(VI) was missed by 16 mm/s when it was left out of the fit. We haven't compared this nucleus's calculated couplings with measured ones. Any hyperfine field from the 4f moments of Er is left out.", "The remaining notes are on the crystal's structure and ground state.", "The magnetic order is undecided, since the lowest states are too close to rank with confidence.", "The gap depends on the order: in r²SCAN+rVV10 and on the same k-points, another state, with a net moment of 3.0 μB per formula unit, has a gap that is 0.12 eV narrower.", "The ground state's band edges weren't searched for again with spin–orbit coupling, so its gap with that may be too wide."]}, "run_times": {"this_property": ["Our DFT code, r²SCAN+rVV10 single point with electric field gradients (22 atoms, 72 k-points, spin-polarised, 800 eV cutoff): 9.7 min on 16 vCPUs (Intel Xeon)."]}}